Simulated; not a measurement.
{"formula": "Zr3SiN", "space_group": "Cmcm", "property": "optical response and colour of a metal", "method": {"name": "r²SCAN", "program": "dft", "known_error": "In our tests on 21 metals, its reflectance near 633 nm missed the measured one by 4 percentage points in the median, but by 19 to 28 in copper, TiN and AuAl₂, and in an earlier test by 38 in VN."}, "notes": ["The spectrum is that of independent particles, without local fields or spin–orbit coupling. The free electrons' damping isn't calculated, but taken as 0.1 eV. The transitions between bands are smeared by 0.1 eV, and their lifetimes, which would smooth peaks and dips, are left out.", "A reflectance is a flat surface's at normal incidence, and the colour is that of its mirror reflection in daylight. They and ε are means over polarisations. The film is free-standing and has that mean ε, and the sunlight is AM1.5G. The sphere is far smaller than the wavelength, and a value for a range is a mean over photon energy.", "The lowest plasmon is taken as the first energy at which ε₁ rises through zero with an ε₂ under 2, or under 5 if that zero is sharp. The strongest peak of energy loss can lie far higher. Over 8 eV ε₁ often grazes zero, so the plasmon can be many eV wide, and another zero could have counted. Its energy hasn't been tested against measurement."], "values": {"unscreened_plasma_energy_of_free_electrons_eV": 3.32, "least_unscreened_plasma_energy_over_polarisations_eV": 2.32, "polarisation_of_plasmon_and_onset": "along a", "lowest_plasmon_eV": 17.07, "interband_onset_eV": null, "reflectance_percent": {"450 nm": 47, "550 nm": 46, "633 nm": 48, "650 nm": 48}, "permittivity_at_633_nm": {"ε1": 2.4, "ε2": 16}, "interband_ε2": {"0.5 eV": 42, "0.75 eV": 34, "1 eV": 30, "1.25 eV": 28, "1.5 eV": 22, "2 eV": 16, "3 eV": 12, "5 eV": 7.7}, "colour_CIELAB": {"L*": 74, "a*": 1, "b*": 1, "C*": 1}, "sunlight_absorbed_by_an_opaque_piece_percent": 47, "daylight_through_a_10_nm_film_percent": 29, "width_of_hyperbolic_range_eV": 0.0, "absorption_of_a_small_sphere_in_water_um2_per_um3": {"400 to 700 nm": 16, "700 to 1350 nm": 5.9}, "mean_interband_ε2_from_800_to_2500_nm": 31}, "structure": {"cell": {"a": 3.473, "b": 11.118, "c": 8.604}, "sites": [["Zr", "4c", 0, 0.0594, 0.25], ["Zr", "8f", 0, 0.3689, 0.0528], ["Si", "4c", 0, 0.7465, 0.25], ["N", "4a", 0, 0, 0]], "relaxed_in": "r²SCAN", "starting_structure": "a calculated one, made by putting other elements into a structure from the Materials Project or the Crystallography Open Database and relaxing it with the learned potential PET-OMat"}, "ground_state": {"method": "r²SCAN", "program": "dft", "energy_above_hull_meV_per_atom": 0, "magnetic_order": "none"}, "notes_on_the_results": {"notes": ["The free electrons' plasma energy is 3.32 eV (4.4 along a, 2.3 along b and 2.9 along c). The plasmon is given for light polarised along a, where the crystal conducts best. That polarisation's ε₁ first rises through zero at 1.46 eV, but with an ε₂ of 20 that is too damped to count as a plasmon. The lowest zero that is sharp, or has little loss, is the plasmon at 17.07 eV.", "For light polarised along a, the ε₂ of the transitions between bands is already over 1 at 0.3 eV, the lowest energy that is looked at, so no onset is given. A clear window, in which it stays under 1 just above the plasmon, is looked for only where the plasmon lies under 5 eV.", "At 633 nm, depending on the polarisation, it reflects 47% along a, 48% along b and 50% along c, a contrast of 2 points by the unrounded values.", "The absorption of a small sphere of it in water has no strong, clear peak between 0.5 and 5 eV, but rises to 52 μm² per μm³ by 5 eV. The sphere's plasmon needs ε₁ near −3.5 and a small ε₂.", "From 0.40 eV to 1.56 eV, ε₁ is negative for one polarisation and positive for another, and that is the widest of several such stretches. But to count as hyperbolic it has to be larger in size than ε₂ in both, and no such range is 0.05 eV wide. Within that stretch it comes nearest at 0.85 eV, where ε is −9.7 + 29i along a, 3.0 + 41i along b and 11 + 32i along c."]}, "run_times": {"this_property": ["r²SCAN single point with independent-particle optics (10 atoms, 432 k-points, 80 empty bands): 27 min on 4 vCPUs (AMD EPYC)."]}}